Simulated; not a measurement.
{"formula": "Ta5Mo", "space_group": "P2/m", "property": "electric field gradients and quadrupole couplings", "method": {"name": "r²SCAN", "program": "dft", "known_error": "In our tests on 74 crystals, 83 quadrupole couplings of various elements lay typically 10% from the measured ones, and within 25% four times in five, though small ones can be far off."}, "notes": ["The gradients are for atoms at rest. Vzz is the tensor's principal value of largest size. A coupling is the size of eQVzz/h, for the isotope's tabulated quadrupole moment Q (Stone, IAEA, INDC(NDS)-0833, 2021). A site's number counts its element's sites in the structure's order.", "Spin–orbit coupling is left out, which can move the gradients at and beside Ta. In our tests it moved some heavy elements' by next to nothing, and Bi's in Bi₂Se₃ by over half."], "caution": "Some of these results are doubtful; see the notes after them.", "structure": {"cell": {"a": 2.868, "b": 4.604, "c": 7.996, "beta": 90.25}, "sites": [["Ta", "1a", 0, 0, 0], ["Ta", "2m", 0.3047, 0, 0.3375], ["Ta", "2n", 0.3222, 0.5, 0.8294], ["Mo", "1f", 0, 0.5, 0.5]], "relaxed_in": "r²SCAN", "starting_structure": "a calculated one from the Alexandria database"}, "values": {"sites": {"Ta1": {"Vzz_1e21_V_per_m2": 3.75, "asymmetry": 0.17, "isotope": "181Ta", "quadrupole_coupling_size_MHz": 287, "highest_NQR_line_MHz": 61.4}, "Ta2": {"Vzz_1e21_V_per_m2": 2.94, "asymmetry": 0.31, "isotope": "181Ta", "quadrupole_coupling_size_MHz": 225, "highest_NQR_line_MHz": 47.8}, "Ta3": {"Vzz_1e21_V_per_m2": -3.67, "asymmetry": 0.16, "isotope": "181Ta", "quadrupole_coupling_size_MHz": 281, "highest_NQR_line_MHz": 60.1}, "Mo": {"Vzz_1e21_V_per_m2": 1.11, "asymmetry": 0.89, "Vzz_axis": "at 45° to its shortest bond (to Ta)", "isotope": "95Mo", "quadrupole_coupling_size_MHz": 0.59, "highest_NQR_line_MHz": 0.159}}}, "ground_state": {"method": "r²SCAN", "program": "dft", "energy_above_hull_meV_per_atom": 38, "magnetic_order": "none"}, "notes_on_the_results": {"notes": ["At Mo, a coarser mesh of k-points changes the gradient by 6%.", "By Löwdin's projections, Mo's d orbitals hold 5.37 electrons, and dxy + dx²−y² − (dxz + dyz)/2 − dz² is +0.11, with z along the axis of Vzz. These counts move charge from anions to cations, so they compare only between sites with like neighbours, and to about 0.03 electron. A positive imbalance makes Vzz more positive, but uneven p orbitals, which aren't counted, often outweigh it.", "At Ta1, Ta2 and Ta3, a coarser mesh of k-points may change the gradient by up to a quarter, or by 0.04 × 10²¹ V/m² where it is small.", "Where the asymmetry is near 1, Vzz's sign and axis say little.", "The remaining notes are on the crystal's structure and ground state.", "Another structure of this formula, one from Alexandria in space group P4/mmm, lies 21 meV per atom below the crystal."]}, "run_times": {"this_property": ["r²SCAN single point with electric field gradients, 2 runs (6 atoms): 24 s (1,680 k-points) and 2.2 min (3,528 k-points) on 16 vCPUs (Intel Xeon).", "r²SCAN single point (6 atoms, 792 k-points): 28 s on 4 vCPUs (Intel Xeon).", "Together these used 44 vCPU-minutes."]}}